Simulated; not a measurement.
{"property": "XPS core-level shifts at a defect", "host": "bulk hexagonal BN", "formula": "BN", "space_group": "P6_3/mmc", "defect": "N on a site of B next to O on a site of N", "symbol": "N_B–O_N(-1)", "charge": -1, "series": ["Core-level shifts of O in bulk hexagonal BN", "Core-level shifts of the host's atoms around a guest on a site of N next to N on a site of B in bulk hexagonal BN"], "method": "Every value is calculated by DFT, and not measured, in the plane-wave PAW program VASP 6.6.1. The cell has 168 sites, on the measured lattice (Wyckoff, Crystal Structures, volume 1, 1963), with one mean-value k-point, a cutoff of 410 eV and the PAW files B_GW, N and O. The start is the lowest state of this charge in an earlier search of many sites, shapes and spins, in r²SCAN and HSE06. Its relaxation is in the meta-GGA r²SCAN, as a closed shell. That state's bonds, charges and core levels are used to choose at most three atoms, within 5.5 Å of the defect. On that structure, r²SCAN, the screened hybrid HSE06 and the GGA PBEsol give each one's binding energy as the difference of two total energies (ΔSCF), without and with a whole core hole. Its electron leaves the cell, the valence electrons relax, and the atoms and the other core electrons are held. The hole has no spin, and there is no spin–orbit coupling. Such an energy holds a constant of the PAW file, so only its shift is given, from a reference in the same supercell. Our own code aligns each cell with the perfect one by its far atoms' core levels, and takes out the potential of a charged defect's images, as Kumagai and Oba's point charges (Phys. Rev. B 89, 195205) in the crystal's calculated static permittivity. Bader charges are from critic2, with the smooth valence density summed in the whole density's basins, so they can differ from all-electron ones. The warm-ups start from neutral atoms' density, which in a charged cell draws a harmless warning from VASP's mixer (BRMIX).", "definitions": "A positive shift is to a higher binding energy. It's that between two peaks of one sample, with one Fermi level, in the limit of few defects. A defect that moves the Fermi level also moves all the peaks together, which isn't counted. A charged defect's own potential is counted, with no screening by free carriers or by a nearby defect of the other sign. The initial-state part is from the Kohn–Sham core level in the ground state, and the screening part is the rest, which is negative where the electrons screen the hole better than at the reference. The final state is the one that an SCF with a closed shell reached, and there are no satellites, widths or intensities. Few atoms lie beside a dilute defect, so a shift doesn't show that its peak could be seen. A small v is a vacancy.", "lab_check": "This method missed its lab check, whose mark was a mean miss of 25%. On 36 shifts of a host's atom with one or two known bonds changed, r²SCAN's mean miss was 0.63 eV, or 56% of the measured shifts' mean size (59% in HSE06 and 52% in PBEsol). Of the 34 that were measured at 0.3 eV or more, it gave 33 the right sign and 1 almost no shift, but it gave the smaller shift of Si–H in silicon the wrong sign. All are lines of O, C, Si, Ge or As, so no metal's line was checked, and none was measured at a lone defect in a bulk crystal. They are of the same bond at a surface, at an interface or in a film, where its strain, screening and charge differ. Our shift was too large in 13 of the 14 where our defect was charged (mostly O–H), and too small in 15 of the 22 where it was neutral. On 6 shifts between two forms of a guest, mostly in heavily doped or implanted samples, r²SCAN's mean miss was 2.55 eV (89%), with every sign right. Most of that miss is from two shifts in SiO₂ between forms of opposite charge, which it made about 2.5 times too large.", "known_error": "In our tests in r²SCAN, a cell about twice as large moved 35 shifts at 16 charged defects by a mean 0.02 eV (1.5% of their mean size) and at most 0.08, and 12 shifts at 6 neutral ones by a mean 0.04 eV (6%) and at most 0.15, at a deep defect in silicon. A cutoff of 600 eV with harder PAW files for the light elements moved 20 shifts by a mean 0.01 eV (0.7%). Like atoms' core levels in the perfect cells differ by up to 0.04 eV, and mostly by under 0.01, so a shift of under 0.1 eV means little. Searching 61 defects again, with three times the random moves, found a lower state at 7 of their 183 stable charges (4%).", "notes": ["In our test on one pair of gas molecules, the frozen core of this PAW file for B made the B 1s shift 7% larger than all-electron ΔSCF's in PySCF."], "lines": [{"line": "O 1s", "atom": "O2", "which": "the defect's own O", "neighbours_in_r²SCAN": "2 B at 1.37 Å", "Bader_charge_in_r²SCAN_e": -1.59, "against": "the line of O_N(+1) in the same crystal", "shift_eV": {"r²SCAN": -5.06, "HSE06": -5.17, "PBEsol": -4.92}, "agreement_between_methods": "The three methods agree on the sign. They span 0.25 eV, or 5% of their mean size.", "parts_in_r²SCAN_eV": {"initial_state": -5.24, "screening": 0.18}, "alignment_and_images_included_in_r²SCAN_eV": -1.39, "reference_sites_in_r²SCAN": [{"neighbours": "3 B at 1.49 Å", "Bader_charge_e": -1.62}]}, {"line": "N 1s", "atom": "N1", "which": "part of the defect itself, on no site of N's own or sharing one", "neighbours_in_r²SCAN": "2 N at 1.46 to 1.47 Å", "Bader_charge_in_r²SCAN_e": -0.34, "against": "the line of N in the perfect crystal", "shift_eV": {"r²SCAN": -2.04, "HSE06": -2.09, "PBEsol": -1.86}, "agreement_between_methods": "The three methods agree on the sign. They span 0.23 eV, or 12% of their mean size.", "parts_in_r²SCAN_eV": {"initial_state": -1.51, "screening": -0.53}, "alignment_and_images_included_in_r²SCAN_eV": -0.7, "reference_sites_in_r²SCAN": [{"neighbours": "3 B at 1.45 Å", "Bader_charge_e": -2.22}]}, {"line": "B 1s", "atom": "B4", "which": "the B whose bonds the defect changes most, or one of several such, which is on or near a site of its own, 1.4 Å from the nearest part of the defect", "neighbours_in_r²SCAN": "1 O at 1.37 Å and 2 N at 1.45 Å", "Bader_charge_in_r²SCAN_e": 2.27, "against": "the line of B in the perfect crystal", "shift_eV": {"r²SCAN": -0.54, "HSE06": -0.45, "PBEsol": -0.63}, "agreement_between_methods": "The three methods agree on the sign. They span 0.18 eV, or 33% of their mean size.", "parts_in_r²SCAN_eV": {"initial_state": -0.36, "screening": -0.18}, "alignment_and_images_included_in_r²SCAN_eV": -0.69, "reference_sites_in_r²SCAN": [{"neighbours": "3 N at 1.45 Å", "Bader_charge_e": 2.22}]}], "structure_in_r²SCAN": {"shape": "One N lies 0.95 Å from a 3-fold site of B, with 2 N at 1.46 to 1.47 Å. One O lies 0.62 Å from a 3-fold site of N, with 2 B at 1.37 Å. Those two atoms are 2.48 Å apart.", "largest_force_eV_per_Å": 0.03, "triplet_above_the_closed_shell_at_this_structure_and_k_point_eV": 2.1, "nearest_and_most_shifted_atoms": {"columns": "atom, x, y and z (Å from the defect's middle), Bader charge (e), and initial-state shift (eV; B 1s, N 1s and O 1s) from its own site in the perfect crystal, or for one of the defect's own atoms from its reference", "rows": ["N1 -0.861 0.514 -0.733 -0.34 -1.51", "O2 0.862 -0.514 0.733 -1.59 -5.24", "B3 1.933 0.264 0.372 +2.27 -0.32", "B4 0.731 -1.831 0.373 +2.27 -0.36", "N5 -0.687 1.785 -0.026 -1.60 -0.66", "N6 -1.878 -0.293 -0.046 -1.60 -0.61", "N7 3.195 -0.422 0.191 -2.23 -0.77", "N8 1.951 -2.587 0.197 -2.23 -0.78", "B9 -3.125 0.379 0.070 +2.21 -1.30", "B10 -1.890 2.534 0.075 +2.21 -1.30", "N11 -0.549 -2.488 0.215 -2.22 -0.74", "N12 1.867 1.707 0.223 -2.22 -0.72", "B13 0.582 2.421 0.150 +2.18 -1.06", "B14 -1.799 -1.716 0.135 +2.18 -1.02", "N15 -0.600 0.276 -3.449 -2.21 -1.07", "N16 -3.150 1.827 0.045 -2.22 -1.07", "B17 -4.379 2.540 0.123 +2.22 -0.82"]}, "references": {"O_N(+1)": "One O lies on a 3-fold site of N, with 3 B at 1.49 Å."}, "primitive_cell_Å": ["2.5040 0.0000 0.0000", "-1.2520 2.1685 0.0000", "0.0000 0.0000 6.6610"], "supercell_matrix": [[-2, 3, -1], [-2, 3, 1], [5, 3, -1]], "nearest_image_Å": 12.8}, "run_times": ["r²SCAN relaxation in VASP, with core levels and a triplet's single point, 2 runs (168 atoms): 354 to 456 s each on 16 vCPUs (AMD EPYC).", "r²SCAN relaxation of the perfect cell in VASP, with core levels (168 atoms): 107 s on 16 vCPUs (AMD EPYC).", "r²SCAN single point in VASP, and its Bader charges in critic2, 3 runs (168 atoms): 160 to 213 s each on 16 vCPUs (AMD EPYC).", "r²SCAN single points without a core hole and with each, in VASP, from a semilocal warm-up, 4 runs (168 atoms): 296 to 498 s each on 16 vCPUs (AMD EPYC, Intel Xeon).", "HSE06 single point without a core hole, in VASP, from a semilocal warm-up, 3 runs (168 atoms): 400 to 569 s each on 16 vCPUs (AMD EPYC, Intel Xeon).", "HSE06 single point with a core hole, in VASP, from a semilocal warm-up, 6 runs (168 atoms): 361 to 717 s each on 16 vCPUs (AMD EPYC, Intel Xeon).", "PBEsol single points without a core hole and with each, in VASP, from a semilocal warm-up, 4 runs (168 atoms): 116 to 265 s each on 16 vCPUs (AMD EPYC, Intel Xeon).", "PBEsol single point without a core hole, in VASP, from a semilocal warm-up (168 atoms): 57 s on 16 vCPUs (AMD EPYC)."]}